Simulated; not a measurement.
{"formula": "ZrRhAs", "space_group": "F-43m", "property": "orbital make-up of the electronic states", "method": {"name": "r²SCAN, with Löwdin's projections of the states", "program": "our DFT code", "known_error": "In our tests on 61 crystals, our DFT code and VASP agreed within 0.05 eV on a centre and 1 point on a share nine times in ten, but another choice of orbitals often changes a share by 10 to 60% of itself, and typically moves a centre by 0.1 eV, or by 0.3 for an early metal's d and 0.7 for a metal's p."}, "notes": ["Our DFT code projects the states on free atoms' orbitals, made orthogonal by Löwdin's method, and our own script averages over energy, so counts and shares are approximate.", "A shell's centre is the mean energy of the middle 80% of its filled states, over all its element's atoms, and its marks are the means around their 10% and 90% points. Its count includes its share of the bonds, so a formally empty shell has one too.", "Energies are from the valence-band top, and states are counted down to −12 eV, or −17 for Zr 4d, As 4s and As 4p. A shell may have gaps between its marks, so its centre is a mean and needn't be a level. Weight in a distant band can pull a mark far out, and the centre too.", "The shares of the highest filled and the lowest empty state are means over any states that are degenerate with them. Those within 0.3 eV can differ, since a flatter band nearby can outweigh that state.", "The rest of the states lies in shells that aren't named, such as most elements' outer s, or in no orbital, as between the atoms. Most metals' empty p shells aren't projected on, so their neighbours' counts and shares take in part of that weight.", "The remaining notes are on the crystal's structure and ground state.", "The gap in r²SCAN is typically 20 to 30% too narrow, by our tests."], "caution": "The crystal's structure or ground state is in some doubt; see the notes after the results.", "structure": {"cell": {"a": 6.072}, "sites": [["Zr", "4a", 0, 0, 0], ["Rh", "4c", 0.25, 0.25, 0.25], ["As", "4b", 0.5, 0.5, 0.5]], "relaxed_in": "r²SCAN", "starting_structure": "a calculated one, made by putting other elements into a structure from the Materials Project or the Crystallography Open Database and relaxing it with the learned potential PET-OMat"}, "values": {"filled_shells": {"Zr 4d": {"electrons_per_atom": 2.9, "centre_eV": -2.32, "lower_mark_eV": -6.0, "upper_mark_eV": -0.5}, "Rh 4d": {"electrons_per_atom": 8.3, "centre_eV": -2.8, "lower_mark_eV": -4.6, "upper_mark_eV": -1.2}, "As 4s": {"electrons_per_atom": 1.6, "centre_eV": -11.39, "lower_mark_eV": -11.7, "upper_mark_eV": -8.1}, "As 4p": {"electrons_per_atom": 3.8, "centre_eV": -3.47, "lower_mark_eV": -5.2, "upper_mark_eV": -0.8}}, "shares_within_0.3_eV_of_the_valence_band_top_percent": {"Zr 4d": 73, "As 4p": 16, "Rh 4d": 6, "the rest": 5}, "shares_within_0.3_eV_of_the_conduction_band_bottom_percent": {"Zr 4d": 44, "Rh 4d": 30, "As 4p": 14, "As 4s": 4, "the rest": 7}, "shares_of_the_highest_filled_state_percent": {"Zr 4d": 83, "As 4p": 11, "Rh 4d": 1, "the rest": 5}, "shares_of_the_lowest_empty_state_percent": {"Rh 4d": 34, "Zr 4d": 30, "As 4p": 13, "As 4s": 10, "the rest": 12}}, "ground_state": {"method": "r²SCAN", "program": "our DFT code", "energy_above_hull_meV_per_atom": 9, "magnetic_order": "none"}, "notes_on_the_results": {"notes": ["The remaining notes are on the crystal's structure and ground state.", "The crystal lies 9 meV per atom above another structure of this formula, one built by analogy with a form of ZrRhP, in space group Pnma."]}, "run_times": {"this_property": ["Our DFT code, r²SCAN single point with density of states (3 atoms, 7×7×7 k-mesh, 16×16×16 k-mesh for the density of states): 13 s on 4 vCPUs (AMD EPYC)."]}}